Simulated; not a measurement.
{"formula": "BaPtZnGe2", "space_group": "I-4m2", "property": "relaxed structure and formation energy", "method": {"name": "r²SCAN", "program": "our DFT code", "known_error": "On alloys and other crystals with few anions or none in our tests, it missed measured formation enthalpies by 0.05 eV per atom and volumes by 1.5% on average. Its competing phases and elements may have used any of our builds. Put on one zero, their energies agreed within 0.13 meV per atom in nine of ten, but about one magnetic run in fifty ended in another state."}, "notes": ["A learned potential took the relaxation's first steps, and DFT finished it. No distortion of lower symmetry was looked for, except any that an order of spins or orbitals brings, so the crystal may be unstable against one.", "The values with spin–orbit coupling rest on a further run, with no atom moved. All the others leave it out. In our tests on six compounds, our DFT code and VASP differed by 0.01 eV per atom on average in the coupling's effect on the formation energy.", "The hull is built from a list of measured and predicted phases of these elements, in the same method. Most of those were relaxed by a learned potential and then loosely by DFT, which in a few left the potential's cell as it was.", "In our tests the cohesive energies of 22 transition metals missed by 0.4 eV per atom on average, and a compound carries its elements' errors in proportion.", "The states at the Fermi level are averaged over about 0.1 eV.", "The formation energy is relative to bcc Ba, fcc Pt, hcp Zn and diamond Ge.", "Our list of phases has no other structure of this formula, so none was compared."], "values": {"formation_energy_eV_per_atom": -0.594, "energy_above_hull_meV_per_atom": 81, "cohesive_energy_eV_per_atom": 3.98, "band_gap_eV": 0.0, "states_at_fermi_level_per_eV_per_atom": 0.38, "unenhanced_sommerfeld_coefficient_mJ_per_K2_per_mol_of_atoms": 0.9, "density_g_per_cm3": 8.38, "volume_Å3_per_atom": 21.51, "magnetic_order": "none", "formation_energy_with_spin_orbit_eV_per_atom": -0.582, "band_gap_with_spin_orbit_eV": 0.0, "states_at_fermi_level_with_spin_orbit_per_eV_per_atom": 0.39, "dimensions_of_bonding": 3, "is_polar": false, "nearest_neighbours_Å": {"Pt–Ge": 2.56, "Zn–Ge": 2.56, "Ba–Ge": 3.45}, "neighbours": {"Ba": "8 Ge at 3.45 Å, 4 Pt at 3.54 Å and 4 Zn at 3.54 Å [2 more Ge at 4.06 Å]", "Pt": "4 Ge at 2.56 Å, 4 Zn at 3.12 Å and 4 Ba at 3.54 Å", "Zn": "4 Ge at 2.56 Å, 4 Pt at 3.12 Å and 4 Ba at 3.54 Å", "Ge": "2 Pt at 2.56 Å, 2 Zn at 2.56 Å, 1 Ge at 2.93 Å and 4 Ba at 3.45 Å [1 more Ba at 4.06 Å]"}, "lowest_mixture_of_other_formulas": [{"formula": "BaPtGe3", "space_group": "I4mm", "share_of_atoms": 0.4, "formation_energy_eV_per_atom": -0.676, "structure_is_from": "the Materials Project"}, {"formula": "BaPtGe", "space_group": "P2_13", "share_of_atoms": 0.24, "formation_energy_eV_per_atom": -1.021, "structure_is_from": "the Materials Project"}, {"formula": "BaZn2Ge2", "space_group": "I4/mmm", "share_of_atoms": 0.2, "formation_energy_eV_per_atom": -0.446, "structure_is_from": "the Materials Project"}, {"formula": "PtZn3", "space_group": "I4/mmm", "share_of_atoms": 0.16, "formation_energy_eV_per_atom": -0.441, "structure_is_from": "the Materials Project"}], "energy_above_that_mixture_meV_per_atom": 81}, "structure": {"cell": {"a": 4.412, "c": 11.049}, "sites": [["Ba", "2a", 0, 0, 0], ["Pt", "2c", 0, 0.5, 0.25], ["Zn", "2d", 0, 0.5, 0.75], ["Ge", "4e", 0, 0, 0.3675]], "relaxed_in": "r²SCAN", "before_relaxation": {"source": "a calculated one from the Alexandria database", "space_group": "I-4m2", "cell": {"a": 4.464, "c": 11.056}, "sites": [["Ba", "2a", 0, 0, 0], ["Pt", "2c", 0, 0.5, 0.25], ["Zn", "2d", 0, 0.5, 0.75], ["Ge", "4e", 0, 0, 0.3689]]}}, "notes_on_the_results": {"notes": ["No lower state came from starting with parallel or opposed spins."]}, "run_times": {"relaxation_and_ground_state": ["The learned potential PET-MAD, first guess at the structure, which DFT may not use (5 atoms): 12 s on 4 vCPUs (AMD EPYC).", "Our DFT code, r²SCAN single point, 8 runs: from 6 s (5 atoms, 288 k-points, spin-polarised, light settings) to 19 s (10 atoms, 144 k-points, spin-polarised, light settings) on 4 vCPUs (AMD EPYC), summing to 89 s.", "Our DFT code, r²SCAN single point (10 atoms, 144 k-points, spin-polarised, light settings): 6 s on 16 vCPUs (AMD EPYC).", "Our DFT code, r²SCAN relaxation (5 atoms, 400 k-points, 6 steps): 17 s on 4 vCPUs (AMD EPYC).", "Our DFT code, r²SCAN single point with band energies (5 atoms, 400 k-points, bands at 184 k-points): 23 s on 4 vCPUs (AMD EPYC).", "Our DFT code, r²SCAN single point with density of states (5 atoms, 243 k-points, 1,944-point k-mesh for the density of states): 19 s on 4 vCPUs (AMD EPYC).", "Our DFT code, r²SCAN+SOC single point with density of states (5 atoms, 243 k-points, 1,944-point k-mesh for the density of states): 18 s on 16 vCPUs (AMD EPYC).", "Together these used 17 vCPU-minutes."]}}